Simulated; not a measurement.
{"what": "The passage of one Cu atom through monolayer 1T-PtSe₂ with no defect.", "series": ["Metals through monolayer 1T-PtSe₂ with no defect (the metal changes)", "Cu through openings in monolayer 1T-PtSe₂ (the opening changes)", "Cu through sheets with no defect (the sheet changes)"], "method": "Plane-wave PAW DFT in our DFT code, with a smooth cutoff about 570 eV, Gaussian smearing of 0.01 eV, a dipole correction and a search for lower electronic states at each minimum and top. Structures, and every value that names no other method, are from r²SCAN+rVV10 on Γ alone, at its own lattice constant. The values of HSE06+rVV10, rev-vdW-DF2, RPBE are single points at those structures, and not their own minima or saddles. HSE06's rVV10 has our DFT code's own fitted damping. RPBE has no dispersion. Each value under energies includes the change that r²SCAN+rVV10 gave on a Γ-centred 3×3 k-mesh. The periodic cell is neutral, with one guest, and the sheet free-standing, with no substrate, metal film or field. Energies are static, with no zero-point or thermal terms, and with collinear spin and no spin–orbit coupling.", "search": "The learned potential PET-MAD-S 1.6 proposed the structures: it dropped the atom on up to ten spots of each face (or of one, where they're alike) and put it at 16 random places in the sheet, all within 2.4 Å of the cell's middle, and relaxed 10 ways through, of which 2 had their minima relaxed in DFT. The minima and tops given here were then relaxed in r²SCAN+rVV10, with every atom free and the cell fixed, the tops by a climbing elastic band. The atom was also dropped on any of the usual sites that those lacked in r²SCAN+rVV10 itself. The path is the lowest over all those hops, which may be joined through copies by symmetry. Hops that looked far lower than the highest weren't climbed. No path was tried on which the atom stays behind in place of one of the sheet's, so a lower route may exist. The landings and the path were chosen on the coarser k-mesh. In choosing the deepest minimum, one more within 0.15 eV of the lowest was also compared on the finer one.", "lab_check": "The barriers are unchecked, as we found no measured one for a metal's passage through a known opening. Against related measurements, mostly on supported sheets or bulk crystals, r²SCAN+rVV10 missed two of our marks. Taking a top under the free atom's energy plus 0.3 eV as passable, it gave 4 of 5 reported outcomes (3 of them inferred with DFT's help), but not the only one that was blocked, Au at bilayer silica. For K on graphene it gave a binding 46% (0.46 eV) stronger, and a height just over 7% lower, than those on graphite, against marks of 25% and 7%. It met our marks on 6 bond lengths in graphene's holes (1.2% off on average; 4 are EXAFS fits of N-doped carbon powders) and on adatoms' sites and magnetism (5 of 6 right, but not Co's site).", "known_errors": "The search can miss a lower path or minimum. A second one, with other random starts and twice the effort, moved 5 of 58 random cases' barriers by over 0.1 eV: one down by 0.4 eV (53%), and four up by 8 to 14%. Another learned potential led DFT to a barrier over 0.1 eV lower in 2 of 27 (by 4 to 5%), and to such a deeper minimum in 1 of 28 (by 7% of its binding). Cells about twice as large moved 10 barriers by 0.05 eV on average (1.5% of their mean, but 45% of the smallest), and their binding energies by up to 7%, though the cases that depend most on the k-mesh weren't among them. In 4 cases VASP, on the same structures, differed by up to 0.02 eV in the barrier (at most 8%) and up to 0.13 eV in the binding energy (29% of that one).", "definitions": "A minimum counts if the guest has pulled none of the sheet's atoms from its place, or else only where no other was found. A landing is the lowest such one that an atom dropped from that side relaxed into, which can lie within the sheet, or at which the proposed paths stopped at over 1.8 Å from the middle on that side, if the way from there has the same top. A barrier is the path's top over that landing, so it leaves out the energy to get away again afterwards. The binding energy is the free atom's and the empty sheet's, less that of the deepest minimum that counts, which needn't lie on the path. A height is over the sheet's middle plane, as that lies about the atom. The solid metal is fcc Cu.", "empty_sheet": {"cell": "Pt16Se32", "unstrained_lattice_constant_A": 3.684, "faces_are_alike": true, "widest_straight_channel_radius_to_the_nuclei_A": 1.22, "cell_moment_muB": {"r²SCAN+rVV10": 0.0, "HSE06+rVV10": 0.0, "rev-vdW-DF2": 0.0, "RPBE": 0.0}, "highest_filled_and_lowest_empty_level_from_the_upper_vacuum_eV": {"r²SCAN+rVV10": [-5.87, -4.3], "HSE06+rVV10": [-6.06, -4.14]}}, "free_atom_moment_muB": {"r²SCAN+rVV10": 1.0, "HSE06+rVV10": 1.0, "rev-vdW-DF2": 1.0, "RPBE": 1.0}, "energies": {"barrier_from_above_eV": {"r²SCAN+rVV10": 1.2, "HSE06+rVV10": 1.53, "rev-vdW-DF2": 1.26, "RPBE": 1.38}, "binding_energy_eV": {"r²SCAN+rVV10": 2.19, "HSE06+rVV10": 1.75, "rev-vdW-DF2": 1.76, "RPBE": 1.23}, "top_over_the_free_atom_eV": {"r²SCAN+rVV10": -0.91, "HSE06+rVV10": -0.19, "rev-vdW-DF2": -0.47, "RPBE": 0.18}, "top_over_the_deepest_minimum_eV": {"r²SCAN+rVV10": 1.27, "HSE06+rVV10": 1.56, "rev-vdW-DF2": 1.28, "RPBE": 1.41}, "deepest_minimum_over_the_solid_metal_eV": {"r²SCAN+rVV10": 1.95}, "top_over_the_solid_metal_eV": {"r²SCAN+rVV10": 3.22}}, "agreement": {"barrier_from_above": "The 4 functionals span 0.33 eV (28% of r²SCAN+rVV10's value), and agree on the sign.", "binding_energy": "The 4 functionals span 0.96 eV (44% of r²SCAN+rVV10's value), and agree on the sign.", "top_over_the_free_atom": "The 4 functionals span 1.09 eV (120% of r²SCAN+rVV10's value), and differ in sign."}, "rates": {"about": "log₁₀ of the passages a second of an atom at the upper landing, by Arrhenius's law with an assumed, and not calculated, attempt frequency of 10¹³ per second. It leaves out getting away on the far side, and the atom's leaving by easier ways.", "at_100_C": {"r²SCAN+rVV10": -3.2, "HSE06+rVV10": -7.7, "rev-vdW-DF2": -4.0, "RPBE": -5.6, "spread_in_decades": 4.5}, "at_400_C": {"r²SCAN+rVV10": 4.0, "HSE06+rVV10": 1.5, "rev-vdW-DF2": 3.6, "RPBE": 2.7, "spread_in_decades": 2.5}}, "landing_from_above": {"height_A": 2.5, "nearest_neighbours_A": {"Se": [2.39, 2.39, 2.39]}, "guest_hirshfeld_moment_muB": 0.08, "guest_bader_charge_e": 0.41, "largest_move_of_a_sheet_atom_A": 0.09, "cell_moment_muB": {"r²SCAN+rVV10": 1.0, "HSE06+rVV10": 1.0, "rev-vdW-DF2": 1.0, "RPBE": 1.0}, "about_the_moments": "On the finer k-mesh r²SCAN+rVV10 gives the cell 0.56 μB, so these moments, and the splitting of any levels, come partly from the coarser one.", "highest_filled_and_lowest_empty_level_from_the_upper_vacuum_eV": {"r²SCAN+rVV10": [-4.99, -4.66], "HSE06+rVV10": [-5.09, -4.47]}}, "deepest_minimum": {"height_A": -2.2, "nearest_neighbours_A": {"Se": [2.26, 2.49, 2.49], "Pt": [2.49]}, "guest_hirshfeld_moment_muB": 0.06, "guest_bader_charge_e": 0.43, "sheet_bonds_opened": ["Pt–Se from 2.51 to 3.48 Å"], "largest_move_of_a_sheet_atom_A": 0.7, "cell_moment_muB": {"r²SCAN+rVV10": 1.0, "HSE06+rVV10": 1.0, "rev-vdW-DF2": 1.0, "RPBE": 1.0}, "highest_filled_and_lowest_empty_level_from_the_upper_vacuum_eV": {"r²SCAN+rVV10": [-5.27, -4.75], "HSE06+rVV10": [-5.62, -4.58]}}, "top_of_the_path": {"height_A": -0.0, "nearest_neighbours_A": {"Se": [2.25, 2.25], "Pt": [2.32, 2.32]}, "guest_hirshfeld_moment_muB": 0.01, "guest_bader_charge_e": 0.47, "sheet_bonds_opened": ["Pt–Se from 2.51 to 3.78 Å", "Pt–Se from 2.51 to 3.78 Å"], "largest_move_of_a_sheet_atom_A": 0.69, "cell_moment_muB": {"r²SCAN+rVV10": 1.0, "HSE06+rVV10": 1.0, "rev-vdW-DF2": 1.0, "RPBE": 1.0}, "highest_filled_and_lowest_empty_level_from_the_upper_vacuum_eV": {"r²SCAN+rVV10": [-5.39, -5.08], "HSE06+rVV10": [-5.64, -5.0]}, "energy_of_bending_the_sheet_alone_eV": 3.59}, "path": {"about": "From above to below, in r²SCAN+rVV10, without the finer mesh. Energies count from the landing from above, and the images' include the smearing's entropy.", "steps": [{"minimum_eV": 0.0, "height_A": 2.5, "nearest_neighbours_A": {"Se": [2.39, 2.39, 2.39]}}, {"hop": "climbed", "top_eV": 1.1, "images_height_A": [2.5, 1.87, 1.37, 0.72, -0.0, -0.8, -1.55, -1.94, -2.5], "images_eV": [0.0, 0.23, 0.24, 0.91, 1.1, 0.86, 0.16, 0.3, 0.0], "images_cell_moment_muB": [1.0, 1.0, 1.0, 1.0, 1.0, 1.0, 1.0, 1.0, 1.0], "its_dips_relaxed": [{"minimum_eV": -0.02, "height_A": -2.2, "nearest_neighbours_A": {"Se": [2.26, 2.49, 2.49], "Pt": [2.49]}}]}, {"minimum_eV": 0.0, "height_A": -2.5, "nearest_neighbours_A": {"Se": [2.39, 2.39, 2.39]}}], "higher_paths_tops_eV": [1.18]}, "structures": {"about": "Cartesian positions in Å, from r²SCAN+rVV10, of the guest and of 24 of the sheet's atoms about its way.", "cell": [[14.737, 0.0, 0.0], [-7.368, 12.763, 0.0], [0.0, 0.0, 17.0]], "empty": ["Pt -0.92 1.60 0.00", "Se 0.92 0.53 1.33", "Se -0.92 -0.53 -1.33", "Pt -2.76 4.79 0.00", "Se -0.92 3.72 1.33", "Se -2.76 2.66 -1.33", "Pt 0.92 -1.60 0.00", "Se 2.76 -2.66 1.33", "Se 0.92 -3.72 -1.33", "Pt 2.76 1.60 0.00", "Se 2.76 -0.53 -1.32", "Pt 0.92 4.79 0.00", "Se 2.76 3.72 1.33", "Se 0.92 2.66 -1.33", "Se -6.45 0.53 1.33", "Se -4.61 -2.66 1.32", "Pt -4.61 1.60 0.00", "Se -2.76 0.53 1.33", "Se -4.61 -0.53 -1.33", "Se -4.61 3.72 1.33", "Pt -0.92 -4.79 0.00", "Pt -2.76 -1.60 0.00", "Se -0.92 -2.66 1.33", "Se -2.76 -3.72 -1.33"], "landing_from_above": ["Cu -0.92 -0.53 2.54", "Pt -0.92 1.60 0.03", "Se 0.90 0.52 1.41", "Se -0.92 -0.53 -1.30", "Pt -2.76 4.79 0.00", "Se -0.92 3.73 1.33", "Se -2.75 2.65 -1.31", "Pt 0.92 -1.60 0.03", "Se 2.77 -2.66 1.33", "Se 0.92 -3.70 -1.31", "Pt 2.78 1.61 -0.01", "Se 2.75 -0.54 -1.31", "Pt 0.92 4.79 0.00", "Se 2.78 3.73 1.31", "Se 0.91 2.65 -1.31", "Se -6.46 0.54 1.31", "Se -4.62 -2.66 1.33", "Pt -4.62 1.61 -0.01", "Se -2.74 0.52 1.41", "Se -4.59 -0.54 -1.31", "Se -4.62 3.73 1.31", "Pt -0.92 -4.81 -0.01", "Pt -2.77 -1.60 0.03", "Se -0.92 -2.63 1.41", "Se -2.76 -3.70 -1.31"], "deepest_minimum": ["Cu -0.92 1.17 -2.13", "Pt -0.92 1.72 0.29", "Se 0.92 0.46 1.32", "Se -0.92 -1.06 -1.79", "Pt -2.75 4.83 0.05", "Se -0.92 3.96 1.52", "Se -2.71 2.66 -1.26", "Pt 0.91 -1.62 -0.12", "Se 2.72 -2.61 1.30", "Se 0.95 -3.78 -1.38", "Pt 2.75 1.58 0.01", "Se 2.77 -0.51 -1.36", "Pt 0.91 4.83 0.05", "Se 2.75 3.72 1.35", "Se 0.87 2.66 -1.26", "Se -6.43 0.55 1.32", "Se -4.56 -2.61 1.30", "Pt -4.59 1.58 0.01", "Se -2.76 0.46 1.32", "Se -4.62 -0.51 -1.36", "Se -4.60 3.72 1.35", "Pt -0.92 -4.80 -0.05", "Pt -2.76 -1.62 -0.12", "Se -0.92 -2.66 1.22", "Se -2.79 -3.78 -1.39"], "top_of_the_path": ["Cu -1.84 0.00 0.00", "Pt -0.81 2.03 0.44", "Se 0.94 0.50 1.34", "Se -0.99 -1.00 -1.83", "Pt -2.76 4.92 0.18", "Se -0.88 4.19 1.66", "Se -2.66 2.78 -1.07", "Pt 0.85 -1.64 -0.16", "Se 2.66 -2.58 1.28", "Se 0.94 -3.80 -1.45", "Pt 2.77 1.59 0.01", "Se 2.74 -0.51 -1.36", "Pt 0.94 4.86 0.08", "Se 2.79 3.72 1.35", "Se 0.88 2.70 -1.20", "Se -6.42 0.51 1.36", "Se -4.56 -2.70 1.20", "Pt -4.53 1.64 0.16", "Se -2.70 1.00 1.83", "Se -4.63 -0.50 -1.34", "Se -4.62 3.80 1.45", "Pt -0.92 -4.92 -0.18", "Pt -2.88 -2.03 -0.44", "Se -1.02 -2.78 1.07", "Se -2.81 -4.19 -1.66"]}, "run_times": ["relaxation with r²SCAN+rVV10 in our DFT code (3 atoms): 9 s on 8 vCPUs (AMD EPYC).", "starting structures, relaxed by the learned potential PET-MAD-S 1.6 (48 atoms): 30 s on 4 vCPUs (AMD EPYC).", "r²SCAN+rVV10 relaxations in our DFT code, with searches for lower electronic states, 10 runs (48 to 49 atoms): 60 to 324 s each on 16 vCPUs (AMD EPYC).", "a search for resting places and paths, by the learned potential PET-MAD-S 1.6 (49 atoms): 539 s on 8 vCPUs (AMD EPYC).", "r²SCAN+rVV10 climbing elastic band in our DFT code, with a search for lower electronic states at its top, 3 runs (49 atoms): 424 to 1,145 s each on 16 vCPUs (AMD EPYC).", "single points in our DFT code, with searches for lower electronic states, by r²SCAN+rVV10, rev-vdW-DF2, RPBE, 6 runs (1 to 49 atoms): 47 to 1,182 s each on 16 vCPUs (AMD EPYC, Intel Xeon).", "HSE06+rVV10 single point in our DFT code, started from r²SCAN+rVV10's, with searches for lower electronic states, 2 runs (48 to 49 atoms): 31 to 55 s each on one H100.", "HSE06+rVV10 single point in our DFT code, started from r²SCAN+rVV10's, with searches for lower electronic states, 3 runs (1 to 49 atoms): 24 to 41 s each on one H200.", "single points in our DFT code, with searches for lower electronic states, by r²SCAN+rVV10 (48 atoms): 104 s on 16 vCPUs (AMD EPYC).", "r²SCAN+rVV10 relaxation of the solid metal in our DFT code (1 atoms): 9 s on 8 vCPUs (AMD EPYC)."]}